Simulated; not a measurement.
{"formula": "BaGe2P2", "space_group": "P4_2mc", "property": "point defect", "of": {"defect": "Se on P's site"}, "method": {"name": "HSE06 supercell at one k-point, with the atoms held where r²SCAN left them after a search in PBEsol, and corrected for its size", "program": "VASP 6.6.1, with our DFT code for the band gap and the permittivities, and pydefect 0.10.1 for the correction", "known_error": "Twenty donors' levels were 0.13 eV from measured ones on average, but the eight deeper than 0.1 eV were 0.3 off and the worst 1.2."}, "notes": ["Charges from +3 to −1 were calculated, in a supercell of 60 atoms whose images lie 10.8 Å apart. There, at one mean-value k-point, away from Γ, VASP relaxed twelve defect structures with PBEsol, and then, with r²SCAN, the best at each charge that the defect held. A relaxation stops, often at its first step in the second functional, once it is predicted to gain under 4 meV more in the first or 8 meV in the second, and that gain is counted. One that runs out of steps may have up to 50 meV left. The size correction (after Kumagai and Oba) uses a static permittivity of 16.9 to 19.1 by axis.", "Only the nearest neighbours are listed, so longer bonds may be left out.", "A shallow level's depth isn't the hybrid's own, since the model takes its mass and permittivity from the study in r²SCAN."], "caution": "Some of these results are doubtful; see the notes after them.", "structure": {"cell": {"a": 7.66, "c": 8.54}, "sites": [["Ba", "2a", 0, 0, 0], ["Ba", "2c", 0, 0.5, 0.0287], ["Ge", "4e", 0.1666, 0.5, 0.6174], ["Ge", "4e", 0.3321, 0.5, 0.369], ["P", "8f", 0.2349, 0.2503, 0.7588]], "relaxed_in": "r²SCAN", "starting_structure": "a measured one from the Crystallography Open Database"}, "values": {"host_band_gap_eV": 1.25, "stable_charges": [1, 0], "transition_levels": [{"charges": "+1/0", "above_valence_band_eV": 1.24, "below_conduction_band_eV": 0.01, "kind": "shallow donor"}]}, "ground_state": {"method": "r²SCAN", "program": "our DFT code", "energy_above_hull_meV_per_atom": 0, "magnetic_order": "none"}, "notes_on_the_results": {"notes": ["VASP then ran HSE06 on two of the defect's structures and on the perfect cell, with the atoms held. Those are the states that were stable in r²SCAN or might become so, and the hybrid hasn't tested any other charge. The valence-band top is the perfect cell's highest level, moved by r²SCAN's step from its k-point to the true top, and the gap of 1.3 eV is HSE06's by our DFT code.", "As the Fermi level rises through the gap, the defect's charge goes from +1 to 0. (+1/0) is shallow: no deeper state of its electron was found, and a hydrogen-like model with a calculated band mass of 0.33 free-electron masses binds it by roughly 0.013 eV. No negative state was found to be stable in the gap.", "Counting from the valence-band top, the study from r²SCAN's energies, in the same gap, has (+1/0) shallow, about 0.013 eV from the conduction-band bottom by a hydrogen-like model.", "At a charge of +1, it has 2 Ge at 2.47 Å, where P had 2 Ge at 2.32 Å.", "In HSE06 some of the charge is in a band at a charge of 0, so that state is left out.", "At a charge of −1 the extra electrons spread widely from each of the search's usual starting structures that settled in PBEsol, whose conduction band lies too low. So three distorted starting structures were relaxed again at a k-point where that band lies 0.40 eV higher. The lowest structure that kept those electrons localised gave no such state back at the usual k-point, with its atoms held. A DX centre isn't ruled out.", "These further numbers aren't settled. A state at a charge of 0 isn't counted, since some of the charge is in a band. If it is counted, then by HSE06's own states, at +1 and 0, (+1/0) lies 0.14 eV below the conduction-band bottom. The energy of so spread an electron depends on the cell. At its one k-point, the perfect crystal's lowest empty level lies 0.10 eV above the conduction-band bottom, and the electron gains up to 0.09 eV by exchange with itself.", "The remaining notes are on the crystal's structure and ground state.", "At its size, the gap in r²SCAN is typically 20 to 40% too narrow, by our tests, and can be under half the real one."]}, "run_times": {"this_property": ["Our DFT code, r²SCAN single point (20 atoms, 3×3×3 k-mesh): 14 s on 4 vCPUs (AMD EPYC).", "Our DFT code, HSE06 single point with band energies (20 atoms, 32 k-points, bands at 2 k-points): 2.1 min on 32 vCPUs (AMD EPYC).", "Our DFT code, r²SCAN single point with band energies (20 atoms, 54 k-points, bands at 4 k-points): 35 s on 4 vCPUs (AMD EPYC).", "Our DFT code, r²SCAN DFPT Γ-point phonons, permittivity and Born charges with their ground state (20 atoms, 48 k-points, 192-point k-mesh for the density and further k-points of its own for the field's response): 12 min on 4 vCPUs (Intel Xeon 6975P-C).", "pydefect, finite-size charge corrections, 13 runs: 2 to 3 s each on 4 vCPUs (Intel Xeon), summing to 33 s.", "Its runs, timed or not, include those on the perfect crystal, and the semilocal search for the defect's structures."]}}